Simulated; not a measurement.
{"formula": "C2H6N4O", "space_group": "P2_1/c", "property": "effective masses", "method": {"name": "r²SCAN+rVV10 without spin–orbit coupling or phonons, as the bare bands' conductivity masses, averaged over each edge's carriers at 300 K", "program": "The DFT code and BoltzTraP2 26.3.1"}, "notes": ["A carrier's mass is the harmonic mean over directions.", "The distance to the next band is the least at one k-point, among the states within 0.1 eV of the edge.", "Coordinates of k are in the reciprocal axes of the conventional cell.", "The remaining notes are on the crystal's structure and ground state.", "In a crystal of molecules, the gap in r²SCAN+rVV10 was typically 35 to 45% narrower than by G₀W₀ in our tests."], "caution": "Some of these results are doubtful; see the notes after them.", "structure": {"cell": {"a": 3.712, "b": 10.996, "c": 11.01, "beta": 91.75}, "sites": [["C", "4e", 0.0825, 0.1678, 0.2558], ["C", "4e", 0.1793, 0.7442, 0.9121], ["H", "4e", 0.1731, 0.1146, 0.8023], ["H", "4e", 0.2308, -0.0076, 0.897], ["H", "4e", 0.2721, 0.5613, 0.9118], ["H", "4e", 0.3958, 0.6372, 0.0462], ["H", "4e", 0.5133, 0.1128, 0.9102], ["H", "4e", 0.4819, 0.518, 0.7117], ["O", "4e", 0.1764, 0.6586, 0.4728], ["N", "4e", 0.0567, 0.7364, 0.7932], ["N", "4e", 0.2159, 0.0854, 0.3086], ["N", "4e", 0.3087, 0.6402, 0.9585], ["N", "4e", 0.3569, 0.0608, 0.8502]], "relaxed_in": "r²SCAN+rVV10", "starting_structure": "a measured one from the Crystallography Open Database"}, "values": {"electron_mass_mₑ": 2.0, "electron_masses_by_direction_mₑ": {"along b": 1.2, "at 8° from the normal to the ab plane": 1.9, "at 8° from a": 13}, "electron_density_of_states_mass_mₑ": 2.8, "effective_density_of_conduction_states_at_300_K_per_cm3": 1.2e+20, "conduction_bottom_at": "zone-boundary point k = (0.5, 0, 0)", "distance_to_the_next_conduction_band_eV": 0.08, "hole_mass_mₑ": 4.0, "hole_masses_by_direction_mₑ": {"at 5° from c": 2.0, "along b": 6.1, "at 5° from the normal to the bc plane": 13}, "hole_density_of_states_mass_mₑ": 5.6, "effective_density_of_valence_states_at_300_K_per_cm3": 3.3e+20, "valence_top_at": "zone-boundary point k = (0.5, 0, 0)", "distance_to_the_next_valence_band_eV": 0.0}, "ground_state": {"method": "r²SCAN+rVV10", "program": "dft", "energy_above_hull_meV_per_atom": 65, "magnetic_order": "none"}, "notes_on_the_results": {"notes": ["The remaining notes are on the crystal's structure and ground state.", "Its volume ends 6% smaller than in the measured structure from which it began. The calculation leaves out thermal and zero-point expansion."], "on_the_method": {"known_error": "We have no test on crystals of molecules or on bands as narrow as its holes', whose masses depend strongly on the functional, and whose real carriers often hop as small polarons."}}, "run_times": {"this_property": ["r²SCAN+rVV10 single point with band energies, 7 runs (52 atoms, 24 k-points): from 9 s (bands at 2 k-points) to 36 s (bands at 274 k-points) on 16 vCPUs (AMD EPYC), summing to 2.8 min.", "BoltzTraP2, band interpolation and Boltzmann transport (52 atoms, 10 bands, 613 irreducible k-points): 18 s on 4 vCPUs (AMD EPYC).", "Together these used 46 vCPU-minutes."]}}